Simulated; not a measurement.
{"formula": "CaSc3", "space_group": "P-6m2", "property": "optical response and colour of a metal", "method": {"name": "r²SCAN", "program": "dft", "known_error": "In our tests on 21 metals, its reflectance near 633 nm missed the measured one by 4 percentage points in the median, but by 19 to 28 in copper, TiN and AuAl₂, and in an earlier test by 38 in VN."}, "notes": ["The spectrum is that of independent particles, without local fields or spin–orbit coupling. The free electrons' damping isn't calculated, but taken as 0.1 eV. The transitions between bands are smeared by 0.1 eV, and their lifetimes, which would smooth peaks and dips, are left out.", "A reflectance is a flat surface's at normal incidence, and the colour is that of its mirror reflection in daylight. They and ε are means over polarisations. The film is free-standing and has that mean ε, and the sunlight is AM1.5G. The sphere is far smaller than the wavelength, and a value for a range is a mean over photon energy. The dip is the lowest clear local minimum from 390 to 750 nm, and its place is only rough.", "These are the figures of the magnetic order that is given, and can change much with that order. The plasma energy and colour can be far off if the moments are false.", "The lowest plasmon is taken as the first energy at which ε₁ rises through zero with an ε₂ under 2, or under 5 if that zero is sharp. The strongest peak of energy loss can lie far higher. Over 8 eV ε₁ often grazes zero, so the plasmon can be many eV wide, and another zero could have counted. Its energy hasn't been tested against measurement.", "The remaining notes are on the crystal's structure and ground state.", "r²SCAN can give a metal moments that are too large, or that the real one lacks, and can choose the wrong order."], "structure": {"cell": {"a": 3.396, "c": 11.216}, "sites": [["Ca", "1a", 0, 0, 0], ["Sc", "1b", 0, 0, 0.5], ["Sc", "2h", "1/3", "2/3", 0.272]], "relaxed_in": "r²SCAN", "starting_structure": "a calculated one from the Alexandria database"}, "values": {"unscreened_plasma_energy_of_free_electrons_eV": 1.72, "least_unscreened_plasma_energy_over_polarisations_eV": 0.87, "polarisation_of_plasmon_and_onset": "across c", "lowest_plasmon_eV": 11.73, "interband_onset_eV": null, "reflectance_percent": {"450 nm": 61, "550 nm": 60, "633 nm": 56, "650 nm": 55}, "permittivity_at_633_nm": {"ε1": -2.4, "ε2": 19}, "dip_in_reflectance": {"wavelength_nm": 710, "reflectance_percent": 55}, "interband_ε2": {"0.5 eV": 36, "0.75 eV": 40, "1 eV": 34, "1.25 eV": 27, "1.5 eV": 24, "2 eV": 18, "3 eV": 6.2, "5 eV": 2.9}, "plasmonic_quality_−ε1/ε2_at_633_nm": 0.13, "colour_CIELAB": {"L*": 81, "a*": -3, "b*": 0, "C*": 3}, "sunlight_absorbed_by_an_opaque_piece_percent": 42, "daylight_through_a_10_nm_film_percent": 26, "width_of_hyperbolic_range_eV": 0.0, "absorption_of_a_small_sphere_in_water_um2_per_um3": {"400 to 700 nm": 24, "700 to 1350 nm": 5.7}, "mean_interband_ε2_from_800_to_2500_nm": 32}, "ground_state": {"method": "r²SCAN", "program": "dft", "energy_above_hull_meV_per_atom": 121, "magnetic_order": "antiferromagnetic"}, "notes_on_the_results": {"notes": ["The free electrons' plasma energy is 1.72 eV (2.0 across c and 0.9 along c). The plasmon is given for light polarised across c, where the crystal conducts best. That polarisation's ε₁ first rises through zero at 0.30 eV, but with an ε₂ of 47 that is too damped to count as a plasmon. The lowest zero that is sharp, or has little loss, is the plasmon at 11.73 eV. By axis, the lowest plasmons are: none under 8 eV (a zero at 0.30 eV is too damped) across c and 5.12 eV (a zero at 1.59 eV is too damped) along c.", "Up to 8 eV, the mean ε₂ of the transitions between bands has local peaks of 4.5 at 6.3 eV and 4.0 at 7.0 eV. For light polarised across c, the ε₂ of the transitions between bands is already over 1 at 0.3 eV, the lowest energy that is looked at, so no onset is given. A clear window, in which it stays under 1 just above the plasmon, is looked for only where the plasmon lies under 5 eV.", "At 633 nm, by axis, ε is −6.0 + 19i across c and 4.8 + 17i along c. Depending on the polarisation, it reflects 60% across c and 47% along c, a contrast of 12 points by the unrounded values.", "Between 0.5 and 5 eV, a small sphere of it in water absorbs with its most prominent peak at 4.28 eV, where its cross-section for each volume is 112 μm² per μm³ and ε is −2.2 + 3.6i. The sphere's plasmon needs ε₁ near −3.5 and a small ε₂.", "From 0.93 eV to 1.52 eV, ε₁ is negative for one polarisation and positive for another, and that is the widest of several such stretches. But to count as hyperbolic it has to be larger in size than ε₂ in both, and no such range is 0.05 eV wide. Within that stretch it comes nearest at 1.24 eV, where ε is 9.6 + 28i across c and −8.7 + 26i along c."]}, "run_times": {"this_property": ["r²SCAN single point with independent-particle optics (4 atoms, 2,400 k-points, 74 bands, k·p interpolation between the k-points, spin-polarised): 83 s on 16 vCPUs (Intel Xeon)."]}}